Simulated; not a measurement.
{"fragment": "TiI4", "formula": "TiI4", "covered_by": "Ti*, 26 in the cell, or 19.0 a nm²", "face": "γ-TiAl(110)", "about": "Part of a network of reactions for the thermal atomic layer deposition of TiAl on itself. The slab was cut from the crystal at rev-vdW-DF2's lattice (a = 2.808, c = 4.064 Å), and is 8.4 Å thick, with its lowest 57% of atoms held and Al outermost. Its indices are those of the usual four-atom cell, whose a is √2 times that one. In rev-vdW-DF2 it had the lowest surface energy, by only 1 to 3%, of 8 endings of 5 low-index faces that aren't polar, each in its smallest cell, at chemical potentials midway between those of the film's equilibria with its two neighbouring solids. In rev-vdW-DF2's tests of this slab with Cl, CO and an adatom, a finer k-mesh than the energies' moved an energy of adsorption by up to 0.02 eV (1.3%), a wider cell (where the site was the same) by 0.02 eV (1.4%), and more held layers by 0.09 eV (6.0%), where the percentages are of those energies' mean size. The film is taken to be this form of the crystal, though it may grow in another, or be amorphous. The clean slab has no moment in rev-vdW-DF2, but r²SCAN+rVV10 has a magnetic state that is 5 meV an atom lower, which isn't used.", "method": "Plane-wave PAW DFT in our DFT code. rev-vdW-DF2 made the structures and vibrations, from starts that learned potentials proposed, and r²SCAN+rVV10, optB88-vdW and RPBE are single points on those structures. optB88-vdW is close kin to rev-vdW-DF2, so their agreement shows little. RPBE has no dispersion, so it binds large fragments too weakly, to the slab and to each other. A star marks what is adsorbed. Energies are electronic, with no zero-point energy unless they say so. PET-MAD ran with D3 dispersion. The slab is Al48Ti36, with its lowest 48 atoms held, in a cell of 1.37 nm² by 27.5 Å, with a dipole correction. Its k-mesh is 2×2 shifted for structures and 3×3 for energies, which are extrapolated from a Gaussian smearing of 0.2 eV. Each energy had a search for lower electronic states. rev-vdW-DF2's also tested for a magnet, and the other methods have spin only where it found one. In a bond or a structure the slab's atoms are marked (s) and the layer's (l), and z is from the slab's highest atom under the layer alone. Atoms count as bonded within 1.22 times the sum of their covalent radii plus 0.1 Å, and hollows of different stacking aren't told apart. Wavenumbers are with the slab held still, so by the reduced mass the stretch of a bond to one of its atoms is too low, by up to about half where that atom is much the lighter. The layer is held still too, so the stretch of a heavy atom's bond to one of its light atoms can be several times too low. The layer serves as the surface. Its atoms stay near their places in the lowest arrangement found in which all touch the slab, and none of the slab's moves by over about 1.8 Å. Each energy is taken against that layer alone. Whatever the equation names is added to the whole layer. Whether such a layer would form, or last at a process's temperature, isn't tested here.", "the_layer_alone_in_rev-vdW-DF2": {"copies_by_their_bonds": {"Ti to 4 Al and 1 Ti": 12, "Ti to 1 Al": 10, "Ti to 2 Al": 4}, "contacts_of_bonding_length_between_copies": {"Ti–Ti": 82}}, "known_errors": ["Against 9 binding energies of H, O and small molecules on Ru, Rh and Ir, derived from measurements, the mean absolute error was 0.33 eV (29% of the mean size) in rev-vdW-DF2, 0.49 (43%) in r²SCAN+rVV10, 0.33 (29%) in optB88-vdW and 0.29 (25%) in RPBE. In rev-vdW-DF2, all of them were too strong. RPBE's error is mostly that of NH₃ and two alkanes, which it binds too weakly or not at all. In rev-vdW-DF2, 7 differences between them of over 0.2 eV (0.61 on average) were 25% off, and 100% had the right sign. So rev-vdW-DF2 missed our pass mark (0.2 eV and 25%, with differences under 50% off and 85% right in sign). Trends between faces are barely tested. No measured case had a halogen, a precursor or a large ligand, or was on Mo or a compound.", "In all 26 whole reactions that were checked against tabulated enthalpies (of metal halides, carbonyls and RuO₄), all four methods put the way from the gaseous precursor to the film too far uphill, by a mean 1.6 to 1.9 eV a molecule (47% to 57% of the mean size). Their spread doesn't show this error, and how it's shared among the steps is unknown.", "That check is of clean faces. Among spectators only two values were checked, water's binding among O on Ru and CO's barrier to burning among O on Rh (with 0.44 of a layer, against the measured 0.5), and the mean absolute error was 0.18 eV (20% of the mean size) in rev-vdW-DF2, 0.33 (37%) in r²SCAN+rVV10, 0.18 (21%) in optB88-vdW and 0.27 (30%) in RPBE. These are too few for a pass.", "A lower arrangement may exist. A fragment that is no step's reactant has seldom had such a start.", "Of 161 random states and tops on covered faces, a search twice as long from another seed found one lower by over 0.1 eV for 29 (18%), by 1.12 eV at most, and only a higher one for 25. It found one for 1 of the 2 that had none.", "In 14 random cases with no spin in the narrower cells, VASP's r²SCAN+rVV10 gave the saddles' heights over their two ends within 0.008 eV of this program's on average (1.0% of their mean size), and 0.04 eV at worst."], "search": "The learned potential PET-MAD relaxed 112 starts, and then 96 changes to the lowest. The starts brought the free molecule down onto the layer, and as that could bond its centre to the surface, 72 more were docked. Another learned potential relaxed the lowest again, with more starts. DFT relaxed 2 of the proposed structures.", "reaction": "TiI4(g) → TiI4*", "its_energy_eV": {"covered": {"r²SCAN+rVV10": -8.84, "optB88-vdW": -8.07, "RPBE": -6.01, "signs": "agree"}, "clean": {"rev-vdW-DF2": -0.99, "r²SCAN+rVV10": -0.96, "optB88-vdW": -1.12, "RPBE": -0.17}}, "rise_from_the_clean_face_eV": {"r²SCAN+rVV10": -7.89, "optB88-vdW": -6.95, "RPBE": -5.84, "signs": "agree"}, "in_rev-vdW-DF2": {"bonded": "Ti to 5 Ti; I to 5 Ti (×2); I to 3 Ti; I to 2 Ti", "bonded_on_the_clean_face": "I to 1 Al (×3)", "bonds_to_the_slab_Å": {"Ti1–Ti(l)": [2.59, 2.72, 2.73, 2.85, 3.02], "I2–Ti(l)": [2.92, 2.92, 3.06, 3.22, 3.28], "I3–Ti(l)": [2.95, 2.97, 3.02, 3.06, 3.07], "I4–Ti(l)": [2.89, 2.94, 3.0], "I5–Ti(l)": [2.88, 2.9]}, "own_bonds_Å": {"Ti1–I2": 2.89, "Ti1–I3": 2.98, "Ti1–I4": 3.07, "Ti1–I5": 2.98}, "bader_charge_e": "not given, as its basins were doubtful", "work_function_eV": {"the_layer_alone": 3.67, "with_it": 3.75}, "moment_of_the_cell_μB": 1.14, "wavenumbers_cm-1": "40 48 51 58 65 72 76 84 87 92 98 106 161 170 186", "structure_Å": "Ti1 0.00 0.00 3.18; I2 0.08 2.82 3.81; I3 0.07 -2.95 3.65; I4 2.62 -0.13 4.78; I5 -2.56 -0.15 4.71; Ti(l) -2.22 1.23 2.21; Ti(l) 2.21 -1.47 2.12; Ti(l) 2.53 1.34 2.23; Ti(l) -2.09 -1.41 2.13; Ti(l) 0.36 -0.06 0.62; Ti(l) 0.21 2.66 0.76; Ti(l) -1.84 4.16 2.07; Ti(l) 2.01 4.19 2.11; Ti(l) 0.25 -2.84 0.70; Ti(l) -1.96 -4.45 2.11; Ti(l) 2.37 -4.29 2.12; Ti(l) 4.58 -1.30 2.99"}, "notes": ["TiI4* is bound differently on the clean face (I to 1 Al (×3)), so the two faces' values are of unlike states."], "doubts": ["Some of these results are doubtful; see the notes after them."], "notes_on_the_results": {"doubts": ["TiI4* moves distant atoms of the slab or the layer by up to 0.73 Å, so its energy may include a change of the face itself.", "TiI4* has a moment, but r²SCAN+rVV10 would make the whole slab a magnet. So that method ran without spin, and its energy includes rev-vdW-DF2's change with spin, of -0.02 eV.", "In rev-vdW-DF2 1 of 2 starts of TiI4* didn't stay as they were. The lowest of those became TiI3* + I*, 1.26 eV above the given state, which may be short-lived.", "On PET-MAD 108 of 112 starts of TiI4* broke up, so it may split as it lands. Its state is only the lowest that stayed whole.", "TiI4* on the clean face has a moment, but r²SCAN+rVV10 would make the whole slab a magnet. So that method ran without spin, and its energy includes rev-vdW-DF2's change with spin, of -0.06 eV.", "TiI4* on the clean face has a moment in RPBE that differs from rev-vdW-DF2's by over 2 μB, so that energy may include the slab's own magnetism."]}, "run_times": ["a search for a fragment's layers with the learned potential PET-MAD (112 atoms): 2,841 s on 16 vCPUs (AMD EPYC).", "anneals by molecular dynamics, and relaxations with a learned potential, and not DFT (110 atoms): 113 s on one shared H100.", "relaxations with a learned potential, and not DFT, 2 runs (110 to 115 atoms): 1 to 15 s each on one shared H100.", "rev-vdW-DF2 relaxation of a slab in our DFT code, 4 runs (110 to 115 atoms): 193 to 1,660 s each on 16 vCPUs (AMD EPYC, Intel Xeon).", "rev-vdW-DF2 single point on a slab in our DFT code, with a search for lower electronic states, 4 runs (110 to 115 atoms): 116 to 600 s each on 16 vCPUs (AMD EPYC, Intel Xeon).", "a search for a fragment's poses with the learned potential PET-MAD (115 atoms): 2,833 s on 16 vCPUs (Intel Xeon).", "r²SCAN+rVV10 single point on a slab in our DFT code, with a search for lower electronic states, 2 runs (110 to 115 atoms): 227 to 473 s each on 16 vCPUs (AMD EPYC, Intel Xeon).", "optB88-vdW single point on a slab in our DFT code, with a search for lower electronic states (110 atoms): 69 s on 16 vCPUs (AMD EPYC).", "RPBE single point on a slab in our DFT code, with a search for lower electronic states (110 atoms): 75 s on 16 vCPUs (AMD EPYC).", "rev-vdW-DF2 single point on a slab in our DFT code, with a search for lower electronic states (115 atoms): 504 s on 32 vCPUs (AMD EPYC).", "rev-vdW-DF2 force constants of an adsorbate by finite differences in our DFT code (115 atoms): 1,013 s on 16 vCPUs (AMD EPYC).", "optB88-vdW single point on a slab in our DFT code, with a search for lower electronic states (115 atoms): 225 s on 32 vCPUs (AMD EPYC).", "RPBE single point on a slab in our DFT code, with a search for lower electronic states (115 atoms): 292 s on 32 vCPUs (AMD EPYC)."]}